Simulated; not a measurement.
{"formula": "La2IrPd3Ga4", "space_group": "P-4m2", "property": "Bader charges", "method": {"name": "r²SCAN, with Bader's analysis of the density", "program": "our DFT code", "known_error": "In our tests on over 100 crystals, our DFT code's and VASP's mean charges of an element differed by 0.01 e in the median, and by about 0.3 e at most, in perchlorates, where our DFT code's match a calculation with all the electrons."}, "notes": ["Sites are numbered by element in the order of the structure's list, and are given only where an element's atoms differ by 0.05 e or more.", "A Bader charge is not an oxidation state: in a salt it's usually smaller, and in an alloy it also counts how the atoms share the space.", "Our own script averages the atoms' charges, and gives any maximum of the density on a bond between two like atoms of a non-metal or metalloid to those atoms.", "Electrons between the atoms, as in an electride, count as an atom's unless the density has a maximum there.", "The values leave out spin–orbit coupling."], "structure": {"cell": {"a": 4.344, "c": 10.249}, "sites": [["La", "2g", 0, 0.5, 0.2472], ["Ir", "1a", 0, 0, 0], ["Pd", "1b", 0.5, 0.5, 0], ["Pd", "2g", 0, 0.5, 0.63], ["Ga", "1c", 0.5, 0.5, 0.5], ["Ga", "1d", 0, 0, 0.5], ["Ga", "2g", 0, 0.5, 0.8758]], "relaxed_in": "r²SCAN", "starting_structure": "a calculated one from the Alexandria database"}, "values": {"mean_charges_e": {"La": 1.62, "Ir": -1.16, "Pd": -0.96, "Ga": 0.2}, "charges_of_unlike_sites_e": {"Pd1": -0.66, "Pd2": -1.11, "Ga1": 0.15, "Ga2": 0.15, "Ga3": 0.25}, "mean_basin_volumes_Å3": {"La": 21.6, "Ir": 23.4, "Pd": 21.6, "Ga": 15.5}}, "ground_state": {"method": "r²SCAN", "program": "our DFT code", "energy_above_hull_meV_per_atom": 3, "magnetic_order": "none"}, "run_times": {"this_property": ["Our DFT code, r²SCAN single point with Bader charges (10 atoms, 486 k-points): 52 s on 4 vCPUs (AMD EPYC)."]}}